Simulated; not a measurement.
{"formula": "C5H8O4", "space_group": "C2/c", "property": "Bader charges", "method": {"name": "r²SCAN+rVV10, with Bader's analysis of the density", "program": "our DFT code", "known_error": "In our tests on over 100 crystals, our DFT code's and VASP's mean charges of an element differed by 0.01 e in the median, and by about 0.3 e at most, in perchlorates, where our DFT code's match a calculation with all the electrons."}, "notes": ["Sites are numbered by element in the order of the structure's list, and are given only where an element's atoms differ by 0.05 e or more.", "A Bader charge is not an oxidation state: in a salt it's usually smaller, and in an alloy it also counts how the atoms share the space.", "Our own script averages the atoms' charges, and gives any maximum of the density on a bond between two like atoms of a non-metal or metalloid to those atoms.", "The remaining notes are on the crystal's structure and ground state.", "In a crystal of molecules, the gap in r²SCAN+rVV10 was typically 35 to 45% narrower than by G₀W₀ in our tests."], "structure": {"cell": {"a": 12.894, "b": 4.631, "c": 9.33, "beta": 100.76}, "sites": [["C", "4e", 0, 0.1436, 0.25], ["C", "8f", 0.0801, 0.049, 0.6956], ["C", "8f", 0.1547, 0.0961, 0.1142], ["H", "8f", 0.0394, 0.2845, 0.3376], ["H", "8f", 0.0395, 0.2122, 0.6197], ["H", "8f", 0.1261, 0.1732, 0.7846], ["H", "8f", 0.2147, 0.4626, 0.953], ["O", "8f", 0.1352, 0.3251, 0.0475], ["O", "8f", 0.2414, 0.0537, 0.614]], "relaxed_in": "r²SCAN+rVV10", "starting_structure": "a measured one from the Crystallography Open Database"}, "values": {"mean_charges_e": {"C": 0.67, "H": 0.2, "O": -1.25}, "charges_of_unlike_sites_e": {"C1": 0.04, "C2": 0.0, "C3": 1.65, "H1": 0.03, "H2": 0.08, "H3": 0.05, "H4": 0.65}, "mean_basin_volumes_Å3": {"C": 7.0, "H": 4.8, "O": 16.0}}, "ground_state": {"method": "r²SCAN+rVV10", "program": "our DFT code", "energy_above_hull_meV_per_atom": 118, "magnetic_order": "none"}, "notes_on_the_results": {"notes": ["The remaining notes are on the crystal's structure and ground state.", "Its volume ends 12% smaller and its cell's c ends 7% shorter than in the measured structure from which it began. The calculation leaves out thermal and zero-point expansion."]}, "run_times": {"this_property": ["Our DFT code, r²SCAN+rVV10 single point with Bader charges (34 atoms, 162 k-points): 14 s on 16 vCPUs (AMD EPYC)."]}}